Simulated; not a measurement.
{"formula": "CaCl2", "space_group": "P4_2/mnm", "property": "Seebeck coefficient against doping and temperature", "of": {"carriers": "electrons"}, "method": {"name": "Boltzmann equation at a constant relaxation time, on HSE06's bands with spin–orbit coupling, as our own script fitted them to its levels and r²SCAN's", "program": "The DFT code and BoltzTraP2 26.3.1", "known_error": "In our only tests with gaps over 1 eV in r²SCAN, on three oxides and TiCoSb, whose gaps reach 2.2 eV, it fell short of all 14 measured coefficients, typically by a third."}, "notes": ["BoltzTraP2 interpolated the bands from 84 k-points that symmetry leaves distinct, and misses further points near the edges by about 1 meV.", "Each mass is that of one parabolic band with as many electrons and the same conductivity or Seebeck coefficient.", "The values without an axis are for grains of all orientations side by side.", "While one sign of carrier conducts, the coefficient depends on how the relaxation time changes with energy, and not on its length. The second set of values has scattering in proportion to the density of states, which in doped crystals missed measurements by more, nearly always falling short, and sometimes had the wrong sign.", "Doping only moves the Fermi level in the static crystal's bands, which is crude at 10²¹ per cm³. Phonon drag and polarons are left out, and whether the crystal can be so doped or so heated isn't calculated.", "The remaining notes are on the crystal's structure and ground state.", "A measured crystal that otherwise matches it is reported with a distortion to a lower symmetry, which the calculated one lacks.", "A real form can lie above another if it is made at high pressure or temperature. DFT can also misrank two forms, as r²SCAN puts rutile above anatase, and hcp Co above bcc.", "The gap of a halide in r²SCAN+rVV10 is typically 25 to 35% too narrow, by our tests."], "caution": "Some of these results are doubtful; see the notes after them.", "values": {"net_doping_per_cm3": [1e+18, 1e+19, 1e+20, 1e+21], "seebeck_coefficient_microvolt_per_K": {"300 K": [-505, -310, -135, -43], "600 K": [-603, -406, -217, -92], "900 K": [-673, -476, -284, -138]}, "seebeck_coefficient_with_scattering_by_density_of_states_microvolt_per_K": {"300 K": [-441, -250, -91, -4], "600 K": [-536, -340, -154, -17], "900 K": [-591, -394, -201, -42]}, "seebeck_coefficient_by_axis_microvolt_per_K": {"a": {"300 K": [-504, -308, -132, -35], "600 K": [-596, -399, -209, -78], "900 K": [-660, -462, -270, -122]}, "c": {"300 K": [-507, -312, -138, -49], "600 K": [-610, -413, -225, -104], "900 K": [-686, -488, -297, -150]}}, "conductivity_over_relaxation_time_1e18_per_ohm_m_s": {"300 K": [0.036, 0.36, 3.7, 29], "600 K": [0.035, 0.35, 3.4, 28], "900 K": [0.032, 0.32, 3.1, 26]}, "conductivity_over_relaxation_time_by_axis_1e18_per_ohm_m_s": {"a": {"300 K": [0.028, 0.28, 2.8, 20], "600 K": [0.026, 0.26, 2.5, 19], "900 K": [0.023, 0.23, 2.2, 17]}, "c": {"300 K": [0.052, 0.53, 5.4, 48], "600 K": [0.052, 0.52, 5.2, 48], "900 K": [0.05, 0.5, 4.9, 45]}}, "fermi_level_above_the_conduction_band_bottom_eV": {"300 K": [-0.08, -0.02, 0.07, 0.28], "600 K": [-0.23, -0.1, 0.03, 0.26], "900 K": [-0.4, -0.22, -0.03, 0.23]}, "conductivity_mass_in_electron_masses": {"300 K": [0.78, 0.78, 0.77, 0.96], "600 K": [0.81, 0.81, 0.82, 1.0], "900 K": [0.89, 0.89, 0.91, 1.1]}, "seebeck_mass_in_electron_masses": {"300 K": [1.1, 1.1, 1.1, 1.4], "600 K": [1.2, 1.2, 1.2, 1.6], "900 K": [1.3, 1.3, 1.4, 1.8]}, "highest_power_factor_over_relaxation_time_1e10_W_per_m_K2_s": {"300 K": 6.6, "600 K": 24, "900 K": 50}, "doping_at_that_power_factor_per_cm3": {"300 K": 1e+20, "600 K": 1e+21, "900 K": 1e+21}, "seebeck_coefficient_at_that_power_factor_microvolt_per_K": {"300 K": -127, "600 K": -92, "900 K": -138}, "with_a_coefficient_of_at_least_100_microvolt_per_K": {"highest_power_factor_over_relaxation_time_1e10_W_per_m_K2_s": {"600 K": 22}, "doping_at_that_power_factor_per_cm3": {"600 K": 7e+20}, "seebeck_coefficient_at_that_power_factor_microvolt_per_K": {"600 K": -101}}, "gap_of_these_bands_eV": 6.92}, "structure": {"cell": {"a": 6.365, "c": 4.147}, "sites": [["Ca", "2a", 0, 0, 0], ["Cl", "4f", 0.3026, 0.3026, 0]], "relaxed_in": "r²SCAN+rVV10", "starting_structure": "a calculated one from the Materials Project"}, "ground_state": {"method": "r²SCAN+rVV10", "program": "dft", "energy_above_hull_meV_per_atom": 13, "magnetic_order": "none"}, "notes_on_the_results": {"notes": ["The bands are r²SCAN's, corrected by a fit to HSE06's own levels at 57 k-points. Near the edges the fit misses a point that is left out of it by about 5 meV, on average.", "The bands have a gap of 6.92 eV, against a gap of 5.92 eV in r²SCAN with spin–orbit coupling.", "Within 0.3 eV of their bottom, the conduction bands have minima at Γ (one valley) and at Γ (one valley, 0.02 eV higher).", "The highest power factor is sought among the dopings of 10¹⁷ to 10²¹ per cm³ that give the coefficient the carriers' own sign, and leave the Fermi level within 0.5 eV of the gap. At 600 and 900 K it is still rising at one of those limits. At 600 K its coefficient is under 100 μV/K in size, so the carriers' own conduction of heat would leave a poor thermoelectric.", "The remaining notes are on the crystal's structure and ground state.", "The crystal lies 13 meV per atom above another structure of this formula, one built by analogy in space group Pbca."]}, "run_times": {"this_property": ["r²SCAN single point, 2 runs (6 atoms): 6 s (54 k-points) and 7 s (216 k-points) on 4 vCPUs (AMD EPYC).", "r²SCAN single point with band energies, 2 runs (6 atoms, 54 k-points): 5 s (bands at 10 k-points) and 10 s (bands at 60 k-points) on 4 vCPUs (AMD EPYC).", "r²SCAN+SOC single point with band energies, 2 runs (6 atoms, 54 k-points): 6 s (bands at 36 k-points) and 12 s (bands at 55 k-points) on 16 vCPUs (Intel Xeon).", "r²SCAN+SOC single point with band energies, 3 runs (6 atoms, 54 k-points): from 10 s (bands at 7 k-points) to 24 s (bands at 9 k-points) on 4 vCPUs (Intel Xeon), summing to 47 s.", "Gaussian-process model of a hybrid's correction to the bands, 3 runs: 1 to 2 s each on 4 vCPUs, summing to 5 s.", "HSE06+SOC single point with band energies, 2 runs (6 atoms, 45 k-points, light settings): 54 s (bands at 20 k-points) and 66 s (bands at 28 k-points) on 16 vCPUs (Intel Xeon).", "BoltzTraP2, band interpolation and Boltzmann transport (6 atoms, 14 bands, 84 irreducible k-points): 4 s on 4 vCPUs (AMD EPYC).", "BoltzTraP2, band interpolation and search for valleys (6 atoms, 14 bands, 84 irreducible k-points): 2 s on 4 vCPUs (AMD EPYC).", "Together these used 43 vCPU-minutes."]}}